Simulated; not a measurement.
{"film": "amorphous Ga–Zn oxide (Ga:Zn = 1:5)", "defect": "one added H", "series": "Added H atoms in amorphous Ga–Zn oxide (Ga:Zn = 1:5), from site to site", "method": "Plane-wave PAW DFT in our DFT code, at the one k-point (¼, ¼, ¼) and at the film's own fixed lattice. r²SCAN found the structures, with the middle of a smooth cutoff at 330 eV in the searches and then at 540 eV. HSE06, DD-PBE0 and HISS are single points at those structures, at 510 eV. DD-PBE0 has 1/ε∞ = 0.288 of exact exchange, by the film's calculated ε∞, and HISS is a double range-separated hybrid. An even number of electrons was relaxed without spin, and then tested for a lower magnetic state in r²SCAN, but in the hybrids only at saddles with a narrow gap. \"HSE06, relaxed\" is no single point, but has each structure converged again in HSE06. At each charge DFT relaxed starting structures about the site, and for a full shell that stayed there a learned potential proposed more. The lowest form at the site was taken, which needn't be the lowest in the cell. Where hops were searched, it then settled, step by step, into any lower minimum that it reaches with its electrons kept, either over less than 0.2 eV or, if that minimum is no hop away, by a way no higher than its lowest hop. Values are for the settled form unless they say otherwise. H was searched throughout one sphere, of radius 3.5 Å about an O, so its forms lie at different places. At +1 it's a hydroxyl. At −1 it was searched as H⁻ on metal, and separately as a hydroxyl beside two electrons that metals trap within 4.2 Å of the H, and a level takes the lower of those in each method unless it says otherwise. That second search mostly began by drawing two metals together as the O between them made way. It had no learned potential, hops or settling, so how fast its form arises is unknown, and charge 0 wasn't started from it. A formation energy has the Fermi level at the conduction edge, counts O from ½O₂ and H from ½H₂ at rest, and has Kumagai and Oba's correction for a charge's images. A level (q/q′) is the Fermi level at which those charges tie. Levels are counted from the same method's conduction edge in the perfect cell, with its atoms at rest, so a negative one is in the gap and a positive one in the band. That edge is at Γ, from a 2×2×2 mesh. Electrons that spread over more than a quarter of the atoms are the band's, and give no value. Atoms' shares and charges, lengths and harmonic wavenumbers are r²SCAN's. A free energy adds the ideal gas and three modes for each atom that comes or goes, and no other change in the film's vibrations or edges. To see whether the glass itself had relaxed, each full shell's form was undone, with any missing O put back in the best of up to 25 holes. A form one hop away wasn't, and may include such a gain. It's the end of one of the lowest few hops, and others may end lower. In, Ga and Zn count as bonded to O within 2.65, 2.35 and 2.5 Å, and to H within 2.45, 2.2 and 2.25. A bond to O is broken or made if it passes that by 0.15 Å on both sides. Coordinates are in Å from the O, the vacant site, the H or the middle of two H.", "film's_making": "The film is modelled by 7 cubic, periodic and stoichiometric cells of 150 atoms, with no surface and no hydrogen of their own. A learned potential cooled each from a melt, at 30 K/ps from 1,900 to 700 K, at no pressure. Most compositions were cooled more slowly, but those like this one then tend to crystallise. 1 more of this film's cells was dropped for beginning to crystallise. r²SCAN relaxed the cells to zero pressure, though a cube keeps a shear stress of about 1 GPa, and aged them: it put a vacancy (neutral, and +2) or a proton at each O, or a hydride beside each metal atom, relaxed, undid that and relaxed again, and kept any form that was over 0.04 eV lower with no O–O or metal–metal bond. A wider search can still find lower ones. A sputtered or ALD film isn't made so, and its structure may differ.", "known_errors": "At 34 sites r²SCAN's search was repeated with twice the effort and another seed. Of their 60 forms, 49 kept their energy within 0.05 eV. Seven came out lower, by up to 0.4 eV (about 30% of r²SCAN's gap), and four higher, by up to 0.75. Forms in five compositions were relaxed again in cells eight times as large, in r²SCAN at the lower cutoff and with no new search. Some bare vacancies then gave their electrons to the band, and fell by 0.4 to 1.5 eV (30% of r²SCAN's gap or more), so the small cell can hold forms that a film wouldn't. They were all three neutral ones whose filled level lay within 0.3 eV of the conduction edge, three of 13 from there to 0.7, and seven of nine at +1 within 0.6, but none of 13 deeper forms. With electrons kept at the defect, 39 levels moved by 0.05 eV (root mean square; 4% of that gap), and 81 formation energies by 0.06, but 20 others, in which more than five atoms move over 0.5 Å, by 0.18 (15%). At the same structures, 16 r²SCAN levels differed in VASP by 0.04 eV, and 40 formation energies by 0.07 (root mean squares; 3 and 5% of the gap). From each method's conduction edge, 29 levels lay on average 0.57 eV higher in r²SCAN than in the RPA with G₀W₀'s edge, and 0.40 higher in HSE06 (19 and 14% of G₀W₀'s gap). DD-PBE0's and HISS's differed from the RPA's by 2 and 5% of it (root mean squares), though their gaps are 17% wider. Those tests were made before the hydroxyl was searched at −1. With about twice the starts its energy stayed within 0.05 eV at 17 of 24 sites, fell at six, by up to 0.3 eV (about 25% of r²SCAN's gap), and rose at one, by 0.4. A site then also starts from the whole cell's other minima, which lowered about one in eight, by a median of 0.3 eV and up to 1.2. Others may be missed by as much. In cells eight times as large, 20 forms with two electrons trapped beside one H were relaxed again too. Five of the nine whose filled level lay over r²SCAN's conduction edge or within 0.3 eV of it gave them to the band, but none of 11 deeper ones. With their electrons kept, their levels moved by 0.05 eV (root mean square; 3% of r²SCAN's gap). With the hydroxyl, 13 r²SCAN levels differed in VASP by 0.02 eV (2% of the gap), and 11 lay on average 0.57 eV over the RPA's, HSE06's 0.36 over, DD-PBE0's 0.04 under and HISS's 0.06 over (19, 12, 1 and 2% of G₀W₀'s gap). The correction for images puts its whole charge at the H, which by a model of two point charges lowers its level by about 0.02 eV.", "lab_check": "We found no measured thermodynamic level or formation energy of this defect in an amorphous film, so those and their trends with composition are unchecked. r²SCAN and HSE06 make H a shallow donor in crystalline ZnO, In₂O₃ and β-Ga₂O₃, as H or muonium is observed to be, while DD-PBE0 and HISS put its (+1/−1) level 0.3 eV under β-Ga₂O₃'s conduction edge. In dense amorphous InGaZnO₄ each method makes the lowest H⁺ stabler than the lowest H⁻ up to the conduction edge, in all eight cells, and in HSE06 no neutral atom was stable at any of 58 sites, as measured carriers and muons imply. A hydroxyl beside two trapped electrons, which was searched after that check, is stabler than the cell's lowest H⁺ at the edge in one of them in DD-PBE0 and HISS, and in none in r²SCAN or HSE06. With no bar set, H⁻'s filled level there (at the 50 or so sites where it stood out from the valence band) was on average 27% shallower in HSE06 than a measured state that grows with H but may be OH's, and 3 to 6% deeper in HISS and DD-PBE0. Five of hydrogen's harmonic wavenumbers in crystalline ZnO and In₂O₃ were 5.3% from measured ones in r²SCAN (root mean square, with the stretches' anharmonicity taken out), which just misses our bar of 5%. HSE06's gap of amorphous InGaZnO₄ is 21% under measured ones, and DD-PBE0's and HISS's are 8 to 9% over.", "cell": {"atoms": "Ga12 Zn60 O78", "side_Å": 12.43, "film's_density_g/cm³": 5.27}, "site": "cell 2, site 83, an O that was chosen at random, apart from its cell's others", "cell's_gap_eV": {"r²SCAN": 1.29, "HSE06": 2.49, "DD-PBE0": 3.56, "HISS": 3.38, "HSE06, relaxed": 2.52}, "calculated_static_permittivity_in_the_correction": 11.1, "charges": [{"charge": "+1", "starting_structures": "55, of which 14 went to another place or bonding", "hydrogen_is": "a hydroxyl", "hydrogen": [{"nearest_O_Å": 0.988, "next_O_Å": 1.86, "between_those_O_Å": 2.84, "nearest_O's_metals": "Ga at 1.89 Å (4 O), Zn at 1.96 Å (4 O)", "Bader_charge_e": 0.61}], "from_the_chosen_site_Å": 2.02, "film's_change": {"furthest_move": "O by 1.21 Å", "move_over_0.5_Å": "3 O and 1 Zn", "bonds_broken": "4 Zn–O", "bonds_made": "1 Zn–O"}, "atoms_within_3.5_Å_xyz": "H 0.00 0.00 0.00; O -0.90 0.39 -0.11; O 1.58 -0.84 0.51; Ga -1.39 0.61 1.70; Zn -1.02 2.11 -1.06; O 0.16 1.31 2.36; Ga 2.48 -0.45 -1.06; O -0.57 -2.65 -0.87; Zn 0.90 -2.67 0.46; O -1.85 -1.18 1.95; Zn -2.16 -2.20 0.16; O 2.75 1.37 -0.66; O 1.67 -0.67 -2.70; O 0.17 3.37 -0.01; O 0.41 2.36 -2.47; Zn 2.33 -0.89 2.42", "H's_wavenumbers_cm⁻¹": [3302, 1136, 822], "formation_energy_eV": {"r²SCAN": -1.11, "HSE06": -0.92, "DD-PBE0": -0.49, "HISS": -0.66, "HSE06, relaxed": -0.91}, "of_which_the_images'_correction_in_r²SCAN_eV": 0.11, "to_add_for_a_free_energy_eV": {"for its H, against 0.05 bar of H₂": {"100 °C": 0.44}}}, {"charge": "0", "searched_without": "any start from the hydroxyl beside trapped electrons, which with one electron may be a form too, and the lowest", "starting_structures": "2, of which 2 gave electrons to the conduction band", "no_form": "r²SCAN found none here, and the hybrids weren't tried."}, {"charge": "−1", "searched_as": "H⁻ on metal", "starting_structures": "45, of which 9 went to another place or bonding and 7 gave electrons to the conduction band", "hydrogen_is": "H on metal", "hydrogen": [{"nearest_O_Å": 2.508, "its_metals": "Zn at 1.65 Å (3 O), Zn at 1.80 Å (3 O)", "Bader_charge_e": -0.41}], "from_the_chosen_site_Å": 3.45, "film's_change": {"furthest_move": "Zn by 0.98 Å", "move_over_0.5_Å": "3 Zn and 1 O", "bonds_broken": "2 Zn–O"}, "atoms_within_3.5_Å_xyz": "H 0.00 0.00 0.00; Zn -1.07 1.25 0.08; Zn 1.54 -0.79 -0.50; O 2.13 1.07 -0.78; Zn -1.28 -2.19 -0.57; O -1.49 -1.72 1.27; O -1.14 -1.01 -2.15; O -1.55 1.25 1.98; O 0.73 -2.70 -0.66; Ga 1.55 2.47 0.17; O 1.49 1.80 1.96; O -0.20 3.06 -0.18; O -2.20 1.76 -1.52; Zn -2.83 -0.37 1.49; Ga 0.04 1.29 3.01; Ga -2.67 0.01 -1.98", "H's_wavenumbers_cm⁻¹": [1511, 821, 600], "highest_filled_Kohn–Sham_level_with_over_8%_on_H,_where_near_or_over_the_valence_edge_eV": {"r²SCAN": -0.79, "HSE06": -1.86, "DD-PBE0": -2.91, "HISS": -2.67, "HSE06, relaxed": -1.87}, "formation_energy_eV": {"r²SCAN": 1.14, "HSE06": 0.94, "DD-PBE0": 0.49, "HISS": 0.6, "HSE06, relaxed": 0.93}, "of_which_the_images'_correction_in_r²SCAN_eV": 0.14, "to_add_for_a_free_energy_eV": {"for its H, against 0.05 bar of H₂": {"100 °C": 0.3}}}, {"charge": "−1", "searched_as": "a hydroxyl beside two trapped electrons", "starting_structures": "80, of which 29 gave electrons to the conduction band, 11 went to another place or bonding and 1 trapped their charge elsewhere in the film. The structure given was relaxed from a minimum of another search in this cell", "hydrogen_is": "a hydroxyl", "hydrogen": [{"nearest_O_Å": 0.989, "next_O_Å": 1.87, "between_those_O_Å": 2.85, "nearest_O's_metals": "Zn at 2.04 Å (4 O), Zn at 2.07 Å (4 O), Ga at 2.09 Å (3 O)", "Bader_charge_e": 0.61}], "trapped_electrons": {"of_the_highest_filled_level": "Ga with 3 O has 20% (and gains 0.73 e), Zn with 3 O has 19% (and gains 0.44 e)", "closest_of_those_metals": "Ga–Zn at 2.44 Å, against 3.22 in the perfect film"}, "from_the_chosen_site_Å": 2.08, "film's_change": {"furthest_move": "O by 3.09 Å", "move_over_0.5_Å": "5 O and 4 Zn", "bonds_broken": "1 Ga–O and 8 Zn–O", "bonds_made": "8 Zn–O"}, "atoms_within_3.5_Å_xyz": "H 0.00 0.00 0.00; O -0.56 0.63 0.52; O 0.88 -1.39 -0.89; Ga -2.35 0.07 -0.41; Zn 1.77 -1.59 0.96; Zn -0.49 0.18 2.54; Zn 0.01 2.57 0.34; O 0.31 -1.56 2.22; Zn 2.68 0.75 -0.41; O 2.05 0.71 -2.21; O 2.80 0.20 1.37; O -2.66 -1.71 0.27; Ga 1.68 -1.09 -2.55; Zn 0.09 -3.20 -1.04; Zn -1.34 -2.56 1.74; O -0.13 3.10 -1.46", "H's_wavenumbers_cm⁻¹": [3256, 1089, 951], "trapped_electrons'_Kohn–Sham_level_eV": {"r²SCAN": -0.46, "HSE06": -1.17, "DD-PBE0": -2.13, "HISS": -1.72, "HSE06, relaxed": -1.17}, "formation_energy_eV": {"r²SCAN": 0.21, "HSE06": -0.04, "DD-PBE0": -0.48, "HISS": -0.32, "HSE06, relaxed": -0.05}, "of_which_the_images'_correction_in_r²SCAN_eV": 0.1, "relaxed_at_+1,_in_r²SCAN_at_the_lower_cutoff": {"over_the_form_given_at_+1_eV": 0.51, "film's_furthest_atom_from_its_first_place_Å": 2.83}}], "level_(+1/−1)_from_the_conduction_edge_eV": {"r²SCAN": 0.66, "HSE06": 0.44, "DD-PBE0": 0.0, "HISS": 0.17, "HSE06, relaxed": 0.43}, "that_level_with_each_form_at_−1_eV": {"searched as H⁻ on metal": {"r²SCAN": 1.12, "HSE06": 0.93, "DD-PBE0": 0.49, "HISS": 0.63, "HSE06, relaxed": 0.92}, "searched as a hydroxyl beside two trapped electrons": {"r²SCAN": 0.66, "HSE06": 0.44, "DD-PBE0": 0.0, "HISS": 0.17, "HSE06, relaxed": 0.43}}, "stable_charge_at_the_conduction_edge,_before_any_hop": {"r²SCAN": "+1", "HSE06": "+1", "DD-PBE0": "+1", "HISS": "+1", "HSE06, relaxed": "+1"}, "those_methods_agree_on_it": true, "note_on_the_runs": "A run of rough relaxations has up to four, with the time of all and the steps of the longest.", "run_times": ["rough r²SCAN relaxations of a search, in our DFT code, 55 runs (150 to 151 atoms): 48 to 2,595 s each on 4 vCPUs (AMD EPYC, Intel Xeon).", "relaxations with a learned potential, and not DFT, 2 runs (151 atoms): 4 s each on one shared H100.", "r²SCAN relaxation and single point, in our DFT code, 7 runs (150 to 151 atoms): 190 to 401 s each on 8 vCPUs (AMD EPYC, Intel Xeon).", "single points in HSE06, DD-PBE0, HISS, with the search for lower states, in our DFT code, 4 runs (150 to 151 atoms): 35 to 63 s each on one H100.", "HSE06 relaxation and single point, in our DFT code, 4 runs (150 to 151 atoms): 20 to 28 s each on one H100.", "r²SCAN force constants by finite differences, in our DFT code, 3 runs (151 atoms): 142 to 584 s each on 8 vCPUs (AMD EPYC, Intel Xeon).", "the molecule H₂ in each method, in our DFT code (2 atoms): 46 s on one H200.", "single points in r²SCAN, HSE06, DD-PBE0, HISS, with the search for lower states, in our DFT code (150 atoms): 101 s on one H100.", "single points in HSE06, with the search for lower states, in our DFT code (150 atoms): 35 s on one H100."]}